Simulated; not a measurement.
{"formula": "AlN", "space_group": "P6_3mc", "property": "the elastic constants, and the bulk, shear and Young's moduli, in HSE06+D3", "method": {"name": "small strains in HSE06, starting from the crystal as relaxed in HSE06+D3", "program": "dft", "run_in": "HSE06+D3", "as_run": ["The DFT code strained the relaxed crystal in HSE06+D3. Its stresses are corrected for a coarse k-mesh by runs of r²SCAN+rVV10."], "in_general": "The crystal is relaxed in HSE06, with D3 dispersion if its ground state is in HSE06+D3 or has layers, chains or molecules, and strained slightly along each independent direction, in its magnetic order. Each cell's atoms are relaxed on a coarse k-mesh, and r²SCAN's change of stress on a fine one corrects for that, except in magnetic, correlated or nearly gapless insulators. The moduli are Hill's means at 0 K. The DFT code relaxes the crystal and each strained cell's atoms, and gives the stresses. Our own scripts combine them and fit the constants."}, "notes": ["The DFT code strained the relaxed crystal in HSE06+D3. Its stresses are corrected for a coarse k-mesh by runs of r²SCAN+rVV10."], "structure": {"cell": {"a": 3.083, "c": 4.923}, "sites": [["Al", "2b", "1/3", "2/3", 0], ["N", "2b", "1/3", "2/3", 0.3826]], "relaxed_in": "HSE06+D3", "starting_structure": "a measured one from the Crystallography Open Database"}, "values": {"bulk_modulus_in_HSE06+D3_in_GPa": 221, "shear_modulus_in_HSE06+D3_in_GPa": 132, "Young's_modulus_in_HSE06+D3_in_GPa": 330}, "notes_on_the_results": {"notes": ["Elastic constants in GPa (atoms relaxed under strains of about 1%, x along a and y in the plane of a and b): C₁₁ = 418, C₁₂ = 151, C₁₃ = 119, C₃₃ = 383, C₄₄ = 125.", "A polycrystal, by Hill's mean: bulk modulus 221 GPa, shear modulus 132 GPa, Young's modulus 330 GPa, Poisson's ratio 0.25.", "Held at the hybrid's lattice and not its own, and with its atoms relaxed, r²SCAN+rVV10 gives a bulk modulus of 231 GPa and a shear modulus of 133 GPa."]}, "run_times": {"this_calculation": ["r²SCAN+rVV10 relaxation in a fixed cell for the elastic constants, 5 runs (4 atoms, 600 k-points): from 23 s to 72 s (both of those: 3 steps) on 4 vCPUs (Intel Xeon), summing to 3.4 min.", "HSE06+D3 relaxation in a fixed cell for the elastic constants, 4 runs (4 atoms, 100 k-points): from 4 s (2 steps) to 43 s (3 steps) on 16 vCPUs (Intel Xeon), summing to 75 s.", "r²SCAN+rVV10 single point for the elastic constants, 8 runs (4 atoms): from 2 s to 12 s (both of those: 100 k-points) on 4 vCPUs, summing to 36 s.", "Together these used 36 vCPU-minutes."]}}